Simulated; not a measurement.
{"formula": "SrCo2N2", "space_group": "Ibam", "property": "magnetic moments under pressure", "method": {"name": "r²SCAN, from cells of slightly less and more volume with the shape and atoms relaxed, at 0 K", "program": "dft", "known_error": "In our tests of r²SCAN on three strongly magnetic metals, the net moment's fall with pressure was within 12% of the measured one in two of them, but three times too small in YFe₂, and in 29 crystals whose d ln m/d ln V was 1 or more, another meta-GGA found no magnetic order in half, and typically differed by a factor of two in the rest."}, "notes": ["The remaining notes are on the crystal's structure and ground state.", "r²SCAN can give a metal moments that are too large, or that the real one lacks, and can choose the wrong order.", "r²SCAN puts the magnetic metals Cr, Fe and Co too low in energy beside many of their compounds, so this crystal's energy above the hull may be too high."], "caution": "Some of these results are doubtful; see the notes after them.", "structure": {"cell": {"a": 5.566, "b": 6.354, "c": 8.482}, "sites": [["Sr", "4a", 0, 0, 0.25], ["Co", "8j", 0.1116, 0.3505, 0], ["N", "8j", 0.2092, 0.623, 0]], "relaxed_in": "r²SCAN", "starting_structure": "a calculated one from the Open Quantum Materials Database"}, "values": {"log_moment_slope_with_log_volume": 4.36, "hydrostatic_bulk_modulus_GPa": 82.9}, "ground_state": {"method": "r²SCAN", "program": "dft", "energy_above_hull_meV_per_atom": 39, "magnetic_order": "antiferromagnetic"}, "notes_on_the_results": {"notes": ["With 2% less and more volume (steps of 0.02 in ln V), and the shape and atoms relaxed, in the same magnetic order, the pressure changes by +1.73 and −1.59 GPa, which is a bulk modulus of 82.9 GPa. Each 1% of volume changes a by 0.15%, b by 0.18% and c by 0.67%.", "The integral of the spin density's size, which is 0.43 μB per atom, changes by −8.92% when squeezed and by +8.53% when stretched, so d ln m/d ln V is 4.36.", "In this method a strain lowers the structure's energy, so it is mechanically unstable, and these results are for it with its symmetry kept.", "The remaining notes are on the crystal's structure and ground state.", "The crystal's relaxation began in space group I4/mcm with 10 atoms in the primitive cell, and didn't keep that symmetry.", "Learned potentials relaxed some other structures of this formula and put them higher, and DFT didn't calculate them, so one may still be lower.", "Without a U, r²SCAN may turn an insulating nitride with moments into a metal: in our tests HSE06 opened a gap of over 0.3 eV in 12 of 40 such metals."]}, "run_times": {"this_property": ["r²SCAN relaxation in a fixed cell, 6 runs (10 atoms, 576 k-points, spin-polarised): from 39 s (3 steps) to 85 s (4 steps) on 16 vCPUs, summing to 5.7 min."]}}